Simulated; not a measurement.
{"formula": "Y6CrSi2S14", "space_group": "P1", "property": "magnetic ground state among collinear orders", "method": {"name": "r²SCAN", "program": "dft", "known_error": "On insulators without a U in our tests, it told rightly whether a magnet has a net moment or is an antiferromagnet in 124 of 135, missed measured ordered moments by 0.4 μB on average, and gave an order to 9 of 22 that really have none. Its competing phases and elements may have used one too. Put on one zero, their energies agreed within 0.13 meV per atom in nine of ten, but about one magnetic run in fifty ended in another state."}, "notes": ["The moments are spins alone, and a site's is that within a sphere whose radius is about 0.4 of its atom's shortest bond."], "caution": "Some of these results are doubtful; see the notes after them.", "values": {"magnetic_order": "antiferromagnetic", "kind_of_order_is_decided_in_this_method": true, "net_moment_μB_per_formula_unit": 0.0, "site_moments_μB": {"Cr": [3.29, -3.29]}, "list_of_orders_from_another_structure_or_filling": [{"order": "the ground state's order (spins opposed in all of the Cr–Cr pairs at 5.68 Å, all at 9.77 Å and none at 9.87 Å)", "energy_meV_per_magnetic_atom": -3.6}, {"order": "spins opposed in all of the Cr–Cr pairs at 5.68 Å, all at 9.77 Å and all at 9.87 Å", "energy_meV_per_magnetic_atom": -3.5}, {"order": "spins opposed in all of the Cr–Cr pairs at 5.68 Å, none at 9.77 Å and none at 9.87 Å", "energy_meV_per_magnetic_atom": -3.5}, {"order": "spins opposed in none of the Cr–Cr pairs at 5.68 Å, all at 9.77 Å and none at 9.87 Å", "energy_meV_per_magnetic_atom": -0.1}, {"order": "parallel spins", "energy_meV_per_magnetic_atom": 0}]}, "structure": {"cell": {"a": 5.683, "b": 9.769, "c": 9.865, "alpha": 60.6, "beta": 89.62, "gamma": 89.98}, "sites": [["Y", "1a", 0, 0, 0], ["Y", "1a", 0.0005, 0.8987, 0.5878], ["Y", "1a", 0.0033, 0.482, 0.0967], ["Y", "1a", 0.5025, 0.3586, 0.8635], ["Y", "1a", 0.5047, 0.2547, 0.4543], ["Y", "1a", 0.506, 0.7696, 0.3579], ["Cr", "1a", 0.286, 0.1279, 0.2236], ["Si", "1a", 0.4123, 0.7951, 0.8936], ["Si", "1a", 0.9196, 0.4588, 0.5586], ["S", "1a", 0.0348, 0.2906, 0.9669], ["S", "1a", 0.0514, 0.2166, 0.3781], ["S", "1a", 0.0524, 0.8857, 0.3181], ["S", "1a", 0.2645, 0.0223, 0.7516], ["S", "1a", 0.2638, 0.7126, 0.1195], ["S", "1a", 0.2651, 0.6489, 0.8116], ["S", "1a", 0.2884, 0.4617, 0.5567], ["S", "1a", 0.5184, 0.3713, 0.1373], ["S", "1a", 0.5206, 0.0403, 0.0701], ["S", "1a", 0.5367, 0.9632, 0.4857], ["S", "1a", 0.7699, 0.2315, 0.701], ["S", "1a", 0.7703, 0.6071, 0.6378], ["S", "1a", 0.7733, 0.5415, 0.3327], ["S", "1a", 0.7815, 0.7922, 0.8972]], "relaxed_in": "r²SCAN", "starting_structure": "a calculated one from the Materials Project"}, "ground_state": {"method": "r²SCAN", "program": "dft", "energy_above_hull_meV_per_atom": 0}, "notes_on_the_results": {"notes": ["By their coarse meshes of k-points, the list's energies can be several meV off.", "The runs in the list of orders had another structure, spin state or filling of the orbitals than the ground state, so their energies don't measure the coupling of its spins.", "The crystal's relaxation began in space group P3 with 23 atoms in the primitive cell, and didn't keep that symmetry.", "Spins are opposed in all of the Cr–Cr pairs at 5.68 Å. The spins form alternating (1 −1 0) layers, 4.7 Å apart.", "This is the lowest state found from 12 collinear starts. The list's distances and energies, per Cr, are from rougher runs with fewer k-points, on one structure close to the final one. With the two compared states relaxed and with the full k-points, this state lies 3.6 meV per Cr below parallel spins. The list leaves out further states, from +0.2 up.", "The starting structure's symmetry leaves electrons in a partly filled degenerate level, so strains that split it were tried too, and led to this state.", "Parallel spins gain 141 meV per Cr on leaving the crystal's symmetry, under which the electrons share a degenerate level's orbitals equally. That comes from filling some of those orbitals rather than others, together with the distortion, and mostly from the filling if the atoms hardly move. The comparison of the orders allows for it.", "Without a U, the gap in r²SCAN of a compound with moments on an open d shell can be several times too narrow."]}}